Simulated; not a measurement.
{"formula": "Fe11Ti5O24", "space_group": "P1", "property": "relaxed structure and formation energy", "method": {"name": "r²SCAN+U (U = 2.5 eV on Fe and 1.4 eV on Ti)", "program": "dft", "known_error": "On oxides and halides with a U in our tests, it missed measured formation enthalpies by 0.03 eV per atom and volumes by 1% on average. Its competing phases and elements may have used any of our builds. Put on one zero, their energies agreed within 0.13 meV per atom in nine of ten, but about one magnetic run in fifty ended in another state."}, "notes": ["A learned potential took the relaxation's first steps, and DFT finished it. No distortion of lower symmetry was looked for, except any that an order of spins or orbitals brings, so the crystal may be unstable against one.", "The hull is built from a list of measured and predicted phases of these elements, in the same method. Most of those were relaxed by a learned potential and then loosely by DFT, which in a few left the potential's cell as it was.", "The energies of the metals with a U, and of O₂, F₂ and Cl₂, each have a shift that is fitted to measured formation enthalpies.", "A label such as Fe1 counts that element's sites, in the structure's order.", "The formation energy is relative to Fe's fitted energy, Ti's fitted energy and O₂'s fitted energy.", "In our tests on oxides, the gap in r²SCAN with a U missed measured ones by 0.5 eV on average, and was about as often too wide as too narrow.", "r²SCAN+U can choose the wrong magnetic order, or give one to a crystal that really has none."], "caution": "Some of these results are doubtful; see the notes after them.", "structure": {"cell": {"a": 7.529, "b": 7.476, "c": 8.812, "alpha": 66.69, "beta": 66.7, "gamma": 85.46}, "sites": [["Fe", "1a", 0, 0, 0], ["Fe", "1a", 0.0015, 0.4959, 1.0003], ["Fe", "1a", 0.0703, 0.0569, 0.2891], ["Fe", "1a", 0.2531, 0.7435, 0.5001], ["Fe", "1a", 0.3189, 0.8127, 0.7946], ["Fe", "1a", 0.5054, 0.4929, 0.0049], ["Fe", "1a", 0.4983, 0.992, 0.0058], ["Fe", "1a", 0.5731, 0.5657, 0.2952], ["Fe", "1a", 0.7476, 0.2453, 0.5015], ["Fe", "1a", 0.7559, 0.745, 0.5061], ["Fe", "1a", 0.8131, 0.3116, 0.7951], ["Ti", "1a", 0.0629, 0.5608, 0.2895], ["Ti", "1a", 0.2505, 0.2519, 0.4982], ["Ti", "1a", 0.3146, 0.3122, 0.7963], ["Ti", "1a", 0.5686, 0.0553, 0.2935], ["Ti", "1a", 0.8153, 0.8104, 0.7956], ["O", "1a", 0.0053, 0.8078, 0.8867], ["O", "1a", 0.074, 0.2585, 0.3989], ["O", "1a", 0.0882, 0.2417, 0.729], ["O", "1a", 0.0871, 0.2374, 0.0324], ["O", "1a", 0.2221, 0.5849, 0.0543], ["O", "1a", 0.2457, 0.5734, 0.7468], ["O", "1a", 0.2545, 0.5498, 0.382], ["O", "1a", 0.3202, 0.004, 0.8915], ["O", "1a", 0.3356, 0.9944, 0.5506], ["O", "1a", 0.3414, 0.9777, 0.2476], ["O", "1a", 0.4653, 0.3394, 0.5551], ["O", "1a", 0.4911, 0.314, 0.2548], ["O", "1a", 0.502, 0.3027, 0.8852], ["O", "1a", 0.5736, 0.7558, 0.394], ["O", "1a", 0.582, 0.7339, 0.747], ["O", "1a", 0.5885, 0.7323, 0.055], ["O", "1a", 0.7201, 0.0907, 0.0568], ["O", "1a", 0.7412, 0.0647, 0.7573], ["O", "1a", 0.7518, 0.0552, 0.3895], ["O", "1a", 0.8199, 0.5033, 0.8917], ["O", "1a", 0.8312, 0.4783, 0.5516], ["O", "1a", 0.8364, 0.4855, 0.2394], ["O", "1a", 0.9676, 0.8271, 0.5668], ["O", "1a", 0.9879, 0.8092, 0.2546]], "relaxed_in": "r²SCAN+U (U = 2.5 eV on Fe and 1.4 eV on Ti)", "before_relaxation": {"source": "a calculated one from the Materials Project", "space_group": "P1", "cell": {"a": 7.571, "b": 7.586, "c": 8.94, "alpha": 66.79, "beta": 66.76, "gamma": 85.85}, "sites": [["Fe", "1a", 0, 0, 0], ["Fe", "1a", 0.0004, 0.5024, 0.9978], ["Fe", "1a", 0.0663, 0.0642, 0.2869], ["Fe", "1a", 0.2516, 0.7469, 0.4997], ["Fe", "1a", 0.3145, 0.8141, 0.7917], ["Fe", "1a", 0.4992, 0.5012, 0.0035], ["Fe", "1a", 0.5004, 0.9972, 0.0015], ["Fe", "1a", 0.5669, 0.5663, 0.2939], ["Fe", "1a", 0.7461, 0.2473, 0.4998], ["Fe", "1a", 0.7559, 0.7557, 0.4986], ["Fe", "1a", 0.8126, 0.3156, 0.7893], ["Ti", "1a", 0.0598, 0.5624, 0.2923], ["Ti", "1a", 0.2481, 0.2508, 0.4996], ["Ti", "1a", 0.3115, 0.313, 0.7974], ["Ti", "1a", 0.5633, 0.0609, 0.2883], ["Ti", "1a", 0.811, 0.8109, 0.7929], ["O", "1a", 0.0055, 0.8071, 0.8807], ["O", "1a", 0.0725, 0.261, 0.3996], ["O", "1a", 0.0853, 0.2437, 0.7281], ["O", "1a", 0.0886, 0.2456, 0.0323], ["O", "1a", 0.2207, 0.5912, 0.0548], ["O", "1a", 0.2472, 0.5737, 0.7478], ["O", "1a", 0.2566, 0.553, 0.38], ["O", "1a", 0.3167, 0.0093, 0.8884], ["O", "1a", 0.3303, 0.9974, 0.5503], ["O", "1a", 0.3421, 0.984, 0.2428], ["O", "1a", 0.4629, 0.3438, 0.5556], ["O", "1a", 0.4902, 0.3157, 0.2581], ["O", "1a", 0.5047, 0.307, 0.881], ["O", "1a", 0.5708, 0.7605, 0.3892], ["O", "1a", 0.5818, 0.7455, 0.7397], ["O", "1a", 0.589, 0.7358, 0.0512], ["O", "1a", 0.7234, 0.097, 0.0521], ["O", "1a", 0.7419, 0.0688, 0.7553], ["O", "1a", 0.7489, 0.0582, 0.383], ["O", "1a", 0.8139, 0.5069, 0.8896], ["O", "1a", 0.8346, 0.4856, 0.5478], ["O", "1a", 0.8346, 0.4887, 0.2398], ["O", "1a", 0.9665, 0.8337, 0.5637], ["O", "1a", 0.9913, 0.8113, 0.2524]]}}, "values": {"formation_energy_eV_per_atom": -2.241, "energy_above_hull_meV_per_atom": 18, "band_gap_eV": 1.01, "density_g_per_cm3": 4.93, "volume_Å3_per_atom": 10.41, "magnetic_order": "ferrimagnetic", "kind_of_order_is_decided_in_this_method": true, "net_moment_μB_per_formula_unit": 20.0, "dimensions_of_bonding": 3, "is_polar": true, "nearest_neighbours_Å": {"Ti–O": 1.84, "Fe–O": 1.94}, "neighbours": {"Fe1, Fe3, Fe4, Fe6 and Fe9": "6 O at 2.01 to 2.27 Å [FeO₆ octahedron, uneven bonds, angles 75 to 105°]", "Fe2, Fe5, Fe7, Fe8 and Fe11": "6 O at 1.94 to 2.22 Å [FeO₆ octahedron, uneven bonds, angles 74 to 107°]", "Fe10": "6 O at 1.96 to 2.14 Å [FeO₆ octahedron, angles 80 to 104°]", "Ti1, Ti2, Ti3, Ti4 and Ti5": "6 O at 1.84 to 2.17 Å [TiO₆ octahedron, uneven bonds, angles 79 to 105°]", "O1, O5, O6, O13, O17, O18, O19, O23 and O24": "1 Ti at 1.84 to 1.90 Å and 3 Fe at 2.02 to 2.22 Å", "O2 and O3": "2 Ti (1 at 1.85 to 1.89 and 1 at 2.09 to 2.17 Å) and 2 Fe at 2.00 to 2.25 Å", "O4, O10, O15, O20, O21 and O22": "3 Fe at 1.94 to 2.17 Å and 1 Ti at 2.00 to 2.15 Å", "O7, O11 and O12": "2 Ti at 1.90 to 2.09 Å and 2 Fe at 2.04 to 2.22 Å", "O8, O14 and O16": "3 Fe (2 at 1.94 to 1.96 and 1 at 2.19 to 2.21 Å) and 1 Ti at 2.06 to 2.12 Å", "O9": "2 Ti at 1.91 and 2.14 Å and 2 Fe at 2.00 and 2.27 Å"}, "shortest_distances_of_other_pairs_Å": {"Fe–Fe": 2.91, "Fe–Ti": 2.91, "Ti–Ti": 2.98}, "lowest_mixture_of_other_formulas": [{"formula": "FeTiO3", "space_group": "P-1", "share_of_atoms": 0.625, "formation_energy_eV_per_atom": -2.592, "structure_is_from": "the Materials Project"}, {"formula": "Fe2O3", "space_group": "R-3c", "share_of_atoms": 0.375, "formation_energy_eV_per_atom": -1.703, "structure_is_from": "the Materials Project"}], "energy_above_that_mixture_meV_per_atom": 18}, "notes_on_the_results": {"notes": ["Through its 6 O, each Fe shares faces with 0 to 1 Fe and 0 to 1 Ti, edges with 0 to 3 Fe and 0 to 3 Ti, and corners with 2 to 9 Fe (Fe–O–Fe 115 to 134°) and 0 to 7 Ti. Through their 6 O, Ti1, Ti3 and Ti4 each share a face with 1 Fe, edges with 2 Fe and 1 Ti, and corners with 9 Fe. Through its 6 O, Ti2 shares a face with 1 Fe, edges with 3 Ti, and corners with 9 Fe. Through its 6 O, Ti5 shares a face with 1 Fe, edges with 3 Fe, and corners with 9 Fe.", "No other structure of this formula was found to lie lower.", "Occupations of the d shells' natural orbitals, out of 1 for each spin, with U = 2.5 eV on Fe and 1.4 eV on Ti: Fe1, majority 1.00 × 2, 0.99, 0.98 × 2 and minority 0.93, 0.14, 0.09, 0.05, 0.04; Fe2, majority 1.00 × 3, 0.99 × 2 and minority 0.26, 0.25, 0.12, 0.11 × 2; Fe3, majority 1.00 × 2, 0.99, 0.98 × 2 and minority 0.96, 0.13, 0.09, 0.04 × 2; Fe4, majority 1.00 × 2, 0.99 × 2, 0.98 and minority 0.93, 0.14, 0.09, 0.04 × 2. Other sites are left out.", "The electrons with a U may settle in several states, and this is the lowest that a search found in this cell.", "Whether the band gap is direct is left open, since the calculated cell is nearly 4 copies of a smaller one, whose bands it folds together."]}, "run_times": {"relaxation_and_ground_state": ["The learned potential PET-OMat, first guess at the structure, which DFT may not use (40 atoms): 10 s on 4 vCPUs (AMD EPYC).", "r²SCAN+U single point, 2 runs (40 atoms, 3×3×3 k-mesh, spin-polarised): 4.4 to 11 min each on 4 vCPUs (Intel Xeon).", "r²SCAN+U single point, 2 runs (40 atoms, spin-polarised): 9 s (100 k-points) and 9 s (96 k-points) on one H100 GPU.", "r²SCAN+U search for the lowest filling of the orbitals, with its SCF unconverged (40 atoms, 8 k-points, spin-polarised, light settings): 10 min on 4 vCPUs (Intel Xeon 6975P-C).", "r²SCAN+U relaxation (40 atoms, 48 k-points, spin-polarised, 10 steps): 17 s on one H100 GPU.", "r²SCAN+U single point, 57 runs: from 16 s (40 atoms, 12 k-points, spin-polarised, light settings) to 6.1 min (80 atoms, 32 k-points, spin-polarised, light settings) on 16 vCPUs, summing to 2.1 h.", "r²SCAN+U relaxation, 2 runs (40 atoms, 48 k-points, spin-polarised): 2.9 min (7 steps) and 4.7 min (8 steps) on 16 vCPUs (AMD EPYC).", "r²SCAN+U search for the lowest filling of the orbitals (40 atoms, 8 k-points, spin-polarised, light settings): 4.4 min on 4 vCPUs (Intel Xeon).", "r²SCAN+U single point with band energies, 3 runs (40 atoms, 100 k-points, spin-polarised): from 1.9 min (bands at 30 k-points) to 3.6 min (bands at 127 k-points) on 16 vCPUs (AMD EPYC), summing to 8.5 min.", "Together these used 39 vCPU-hours and 36 s of an H100."]}}